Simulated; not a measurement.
{"step": "CHNCH* → HCN* + CH*", "face": "CoSi₂(111)", "about": "Part of a network of reactions for the thermal atomic layer deposition of CoSi2 on itself. The slab was cut from the crystal at rev-vdW-DF2's lattice (a = 5.349 Å), and is 10.7 Å thick, with its lowest 50% of atoms held and Si outermost. In rev-vdW-DF2 it had the lowest surface energy of 18 endings of 9 low-index faces that aren't polar, each in its smallest cell, at chemical potentials midway between those of the film's equilibria with its two neighbouring solids. In rev-vdW-DF2's tests of this slab with Cl, CO and an adatom, a finer k-mesh than the energies' moved an energy of adsorption by up to 0.02 eV (1.6%), a wider cell (where the site was the same) by 0.01 eV (1.2%), and more held layers by 0.09 eV (7.5%), where the percentages are of those energies' mean size.", "method": "Plane-wave PAW DFT in our DFT code. rev-vdW-DF2 made the structures and vibrations, from starts that learned potentials proposed, and r²SCAN+rVV10, optB88-vdW and RPBE are single points on those structures. optB88-vdW is close kin to rev-vdW-DF2, so their agreement shows little, and RPBE has no dispersion, so it binds large fragments too weakly. A star marks what is adsorbed. Each fragment is alone in its cell on a clean face, where a film that grows is crowded and rough. Energies are electronic, with no zero-point energy unless they say so. The slab is Co36Si72, with its lowest 54 atoms held, in a cell of 1.12 nm² by 25 Å, with a dipole correction. Its k-mesh is 2×2 shifted for structures and 3×3 shifted for energies, which are extrapolated from a Gaussian smearing of 0.2 eV. Each energy had a search for lower electronic states. rev-vdW-DF2's also tested for a magnet, and the other methods have spin only where it found one. Wavenumbers are with the slab held still, so by the reduced mass the stretch of a bond to one of its atoms is too low, by up to about half where that atom is much the lighter. Reactants and products are each at their lowest found, and apart, from runs that aren't among those timed here. Atoms count as bonded within 1.22 times the sum of their covalent radii plus 0.1 Å, and hollows of different stacking aren't told apart.", "search": "The learned potential PET-MAD began 18 scans and 40 guesses with the bonds half made, and refined the lowest, which it also tried at 24 other places. Another learned potential climbed from 32 copies of the lowest tops. DFT tried 1 of the lowest paths, and a lower one may exist. Moves between sites and conformers are taken to be faster than the step. One calculator jumped between all these structures, which is the likely cause of any warning on its trajectory's energy.", "known_errors": ["Against 15 barriers of small molecules on Ru, Rh, Ir and NiAl, derived from measurements (three are those of functionals that match molecular beams, one of them RPBE), the mean absolute error was 0.41 eV (46% of the mean size) in rev-vdW-DF2, 0.50 (55%) in r²SCAN+rVV10, 0.35 (39%) in optB88-vdW and 0.16 (18%) in RPBE. On average rev-vdW-DF2 put the 7 from the gas 0.56 eV (77%) too low, the 5 splittings on the surface 0.29 eV (31%) too low and the 3 recombinations 0.28 eV (22%) too high. In rev-vdW-DF2, 29 differences between them of over 0.2 eV (0.87 on average) were 58% off, and 86% had the right sign. So rev-vdW-DF2 missed our pass mark (0.2 eV and 25%, with differences under 50% off and 85% right in sign). RPBE met it. Trends between faces are barely tested. No measured case had a halogen, a precursor or a large ligand, or was on Mo or a silicide.", "A random 162 steps were searched again on PET-MAD alone, about three times as hard and from another seed. In rev-vdW-DF2 its top was over 0.1 eV lower (about 14% of a typical barrier) in 24, and that much higher in 11. Only 10 of the lower ones were converged saddles that lead to the products, and those were at most 0.5 eV lower.", "As a test of the program alone, VASP made r²SCAN+rVV10 single points on the same structures for 1099 steps of smaller fragments without spin. Its barriers differed from our DFT code's by a mean 0.004 eV (0.6% of their mean size), and by at most 0.03."], "outcome": "The top is a saddle that was converged on DFT's forces, with a negative curvature along its mode. DFT relaxations from its two sides gave the structures before and after it. Those could stop at 0.05 eV/Å, so either may be a shelf and no true minimum.", "top_above_the_reactants_eV": {"rev-vdW-DF2": 1.04, "r²SCAN+rVV10": 1.06, "optB88-vdW": 1.08, "RPBE": 1.17, "range": "0.13 eV, 12% of their mean size (0.04 eV without RPBE)"}, "reaction_energy_eV": {"rev-vdW-DF2": 0.36, "r²SCAN+rVV10": 0.17, "optB88-vdW": 0.43, "RPBE": 0.55, "range": "0.38 eV, 101% of their mean size (0.26 eV without RPBE)", "signs": "agree"}, "rates": {"about": "By transition-state theory, at kT/h over the highest in free energy of the top and the two sides, with no tunnelling, diffusion or count of equivalent paths. Where two fragments meet, a constant is per site, and is to be multiplied by both coverages. The adsorbate's atoms vibrate harmonically on a rigid slab, with imaginary modes and those under 50 cm⁻¹ raised to that, which understates the entropy of what is loosely bound.", "°C": [200, 300, 400], "forward": {"rev-vdW-DF2_zero_point_change_to_the_top_eV": -0.08, "rev-vdW-DF2_prefactor_over_the_top_at_300_°C_per_s": "3.1e+12", "log10_rate_constant_per_s": {"rev-vdW-DF2": [2.2, 4.1, 5.4], "r²SCAN+rVV10": [2.0, 3.9, 5.2], "optB88-vdW": [1.8, 3.7, 5.1], "RPBE": [0.8, 2.9, 4.4], "range": [1.4, 1.2, 1.0], "range_without_RPBE": [0.4, 0.4, 0.3]}}, "backward": {"rev-vdW-DF2_zero_point_change_to_the_top_eV": -0.03, "rev-vdW-DF2_prefactor_over_the_top_at_300_°C_per_s": "6.1e+12", "log10_rate_constant_per_s": {"rev-vdW-DF2": [5.9, 7.1, 8.0], "r²SCAN+rVV10": [3.6, 5.2, 6.4], "optB88-vdW": [6.1, 7.3, 8.2], "RPBE": [6.4, 7.6, 8.4], "range": [2.8, 2.4, 2.0], "range_without_RPBE": [2.5, 2.1, 1.8]}}}, "in_rev-vdW-DF2": {"apart": {"CHNCH*": "C to 1 Si; C to 1 Co and 1 Si", "CH*": "C to 2 Co and 2 Si", "HCN*": "C to 1 Co and 1 Si; N to 1 Co and 1 Si"}, "along_the_path": {"before": {"eV_against_the_top_on_the_structures_mesh": -0.35, "parting_N3–C4_Å": 1.52, "bonded": "C to 1 Co and 1 Si; N to 1 Co and 1 Si; C to 1 Co and 2 Si"}, "top": {"eV_against_the_top_on_the_structures_mesh": 0.0, "parting_N3–C4_Å": 2.08, "bonded": "C to 1 Co and 1 Si; N to 1 Co and 1 Si; C to 1 Co and 2 Si"}, "after": {"eV_against_the_top_on_the_structures_mesh": -0.31, "parting_N3–C4_Å": 3.1, "bonded": "C to 1 Co and 1 Si (×2); N to 1 Co and 1 Si"}}, "at_the_top": {"bonds_to_the_slab_Å": {"C1–Si(s)": [1.91], "C1–Co(s)": [2.03], "N3–Si(s)": [1.77], "N3–Co(s)": [2.05], "C4–Si(s)": [1.87, 2.36], "C4–Co(s)": [1.9]}, "own_bonds_Å": {"C1–H2": 1.1, "C1–N3": 1.35, "C4–H5": 1.09}, "bader_charge_e": -2.4, "bader_charges_e": {"C1": -0.23, "H2": 0.07, "N3": -1.39, "C4": -0.93, "H5": 0.08}, "work_function_eV": {"clean": 5.15, "with_it": 4.75}, "d_band_centre_of_the_bonded_atoms_when_clean_eV": -1.26, "largest_move_of_a_slab_atom_Å": 0.23, "wavenumbers_cm-1": "252i 255 338 397 448 503 552 605 741 768 902 1138 1221 2953 3054", "structure_Å": "C1 0.00 0.00 1.31; H2 0.57 -0.53 2.09; N3 0.15 1.33 1.16; C4 -1.33 2.77 1.04; H5 -1.13 3.05 2.08; Co(s) 0.73 0.35 -0.55; Si(s) -1.24 -0.87 0.16; Si(s) 0.83 2.61 0.14; Co(s) -1.01 3.62 -0.62; Si(s) -2.94 2.36 0.18"}}, "run_times": ["a search for a fragment's poses with the learned potential PET-MAD (113 atoms): 716 s on 16 vCPUs (AMD EPYC).", "a search for a step's saddles with the learned potential PET-MAD (113 atoms): 1,194 s on 16 vCPUs (AMD EPYC).", "rev-vdW-DF2 search for a saddle and its ends in our DFT code, with the learned potential PET-MAD choosing the steps (113 atoms): 618 s on 16 vCPUs (AMD EPYC).", "rev-vdW-DF2 relaxation of a slab in our DFT code (108 atoms): 32 s on 16 vCPUs (AMD EPYC).", "rev-vdW-DF2 single point on a slab in our DFT code, with a search for lower electronic states, 3 runs (108 to 113 atoms): 21 to 912 s each on 16 vCPUs (AMD EPYC, Intel Xeon).", "r²SCAN+rVV10 single point on a slab in our DFT code, with a search for lower electronic states, 2 runs (108 to 113 atoms): 135 to 141 s each on 16 vCPUs (AMD EPYC).", "optB88-vdW single point on a slab in our DFT code, with a search for lower electronic states, 2 runs (108 to 113 atoms): 38 to 48 s each on 16 vCPUs (AMD EPYC).", "RPBE single point on a slab in our DFT code, with a search for lower electronic states, 2 runs (108 to 113 atoms): 31 to 36 s each on 16 vCPUs (AMD EPYC).", "searches for saddles and their ends with a learned potential, and not DFT (113 atoms): 19 s on one shared H100.", "rev-vdW-DF2 force constants of an adsorbate by finite differences in our DFT code (113 atoms): 2,264 s on 16 vCPUs (Intel Xeon)."]}